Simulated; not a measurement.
{"formula": "CoRuAsO6", "space_group": "P-31c", "property": "Bader charges", "method": {"name": "r²SCAN+U (U = 2.3 eV on Co), with Bader's analysis of the density", "program": "our DFT code", "known_error": "In our tests on over 100 crystals, our DFT code's and VASP's mean charges of an element differed by 0.01 e in the median, and by about 0.3 e at most, in perchlorates, where our DFT code's match a calculation with all the electrons."}, "notes": ["A Bader charge is not an oxidation state: in a salt it's usually smaller, and in an alloy it also counts how the atoms share the space.", "Our own script averages the atoms' charges, and gives any maximum of the density on a bond between two like atoms of a non-metal or metalloid to those atoms.", "The remaining notes are on the crystal's structure and ground state.", "r²SCAN+U can choose the wrong magnetic order, or give one to a crystal that really has none."], "caution": "The crystal's structure or ground state is in some doubt; see the notes after the results.", "values": {"mean_charges_e": {"Co": 1.52, "Ru": 2.12, "As": 2.85, "O": -1.08}, "mean_basin_volumes_Å3": {"Co": 9.4, "Ru": 9.9, "As": 5.9, "O": 11.4}}, "structure": {"cell": {"a": 4.949, "c": 8.8}, "sites": [["Co", "2b", 0, 0, 0], ["Ru", "2c", "1/3", "2/3", 0.25], ["As", "2d", "2/3", "1/3", 0.25], ["O", "12i", 0.0163, 0.3642, 0.6349]], "relaxed_in": "r²SCAN+U (U = 2.3 eV on Co)", "starting_structure": "a calculated one from the Alexandria database"}, "ground_state": {"method": "r²SCAN+U", "program": "our DFT code", "energy_above_hull_meV_per_atom": 32, "magnetic_order": "antiferromagnetic", "kind_of_order_is_decided_in_this_method": false}, "notes_on_the_results": {"notes": ["The remaining notes are on the crystal's structure and ground state.", "The magnetic order is undecided, since the states that were compared may fill their orbitals differently.", "In its magnetic order, a distortion strains the crystal by up to 0.2%, which is averaged out in the structure that is given.", "The crystal has moments on Ru, which has no U, and in our tests on such compounds the gap in r²SCAN+U was typically a third of HSE06's.", "The ground state leaves out spin–orbit coupling, which is strong on Ru, and can change or remove the moments, and with them the order and any gap."]}, "run_times": {"this_property": ["Our DFT code, r²SCAN+U single point with Bader charges (36 atoms, 108 k-points, spin-polarised): 2.4 min on 16 vCPUs (AMD EPYC)."]}}